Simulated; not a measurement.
{"formula": "CaPd2As2", "space_group": "I4/mmm", "property": "Raman spectrum", "method": {"name": "harmonic modes at Γ, from force constants by perturbation theory in r²SCAN", "program": "The DFT code, with our own scripts for the modes and their symmetries", "known_error": "In our tests on 8 metals, half of 23 measured Raman lines were met within 2.1%, but three were 13 to 15% off."}, "notes": ["Only a few kinds of bond are examined in naming a mode's motion, so it may also stretch others.", "The lines' areas aren't calculated.", "The k-points can move a metal's low modes far: in our tests a denser mesh raised one by half in one metal, and made a large imaginary one real in another."], "caution": "Some of these results are doubtful; see the notes after them.", "structure": {"cell": {"a": 4.298, "c": 10.241}, "sites": [["Ca", "2a", 0, 0, 0], ["Pd", "4d", 0, 0.5, 0.25], ["As", "4e", 0, 0, 0.3804]], "relaxed_in": "r²SCAN", "starting_structure": "a calculated one from the Materials Project"}, "values": {"lines_allowed_by_symmetry": 4, "strongest_line_cm-1": null, "strongest_line_percent_of_area": null, "strongest_line_efficiency_1e-9_per_cm_per_sr": null, "total_efficiency_1e-9_per_cm_per_sr": null, "lines": [{"frequency_cm-1": 44, "symmetry": "Eg", "kinetic_energy_and_motion": "Pd 69%, As 31%"}, {"frequency_cm-1": 71, "symmetry": "B1g", "kinetic_energy_and_motion": "Pd 100%"}, {"frequency_cm-1": 188, "symmetry": "Eg", "kinetic_energy_and_motion": "As 69%, Pd 31%; stretches Pd–As"}, {"frequency_cm-1": 243, "symmetry": "A1g", "kinetic_energy_and_motion": "As 100%; stretches As–As and Pd–As"}], "optical_modes_by_where_symmetry_allows_them": {"Raman": "A1g + B1g + 2Eg", "infrared": "2A2u + 2Eu"}}, "ground_state": {"method": "r²SCAN", "program": "dft", "energy_above_hull_meV_per_atom": 15, "magnetic_order": "none"}, "notes_on_the_results": {"notes": ["In r²SCAN the crystal has no gap, so any laser would be in resonance.", "A separate calculation of its harmonic spectrum, by frozen waves, found no imaginary mode at its own wavevectors."]}, "run_times": {"this_property": ["r²SCAN DFPT Γ-point phonons with their ground state (5 atoms, 972 k-points): 2.2 min on 16 vCPUs (AMD EPYC)."]}}